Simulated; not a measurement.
{"formula": "TlNpVO6", "space_group": "C2", "property": "Mössbauer parameters", "of": {"nucleus": "237Np"}, "method": {"name": "r²SCAN", "program": "dft", "known_error": "In our tests its isomer shifts missed 6 measured ones by 6 mm/s on average, of a range of 92."}, "notes": ["The parameters are for atoms at rest. They are calculated with harder PAW data than usual. Velocities are for the γ ray of 59.54 keV. They are calculated without the U, on the structure and in the magnetic order that r²SCAN+U gave. The coupling is eQVzz, for the ground level's tabulated quadrupole moment Q of +3886 mb (Stone, IAEA, INDC(NDS)-0833, 2021).", "The isomer shift is against NpAl₂, from the density at the nucleus by a straight line that is fitted to the measured shifts of 6 sites. So few sites, of which only one is in a metal, make the known error itself unsure. The one of Np(VI) was missed by 16 mm/s when it was left out of the fit. We haven't compared this nucleus's calculated couplings with measured ones.", "Spin–orbit coupling is left out, which can move the gradients at and beside Tl and Np. In our tests it moved some heavy elements' by next to nothing, and Bi's in Bi₂Se₃ by over half.", "The gradients are those of the magnetic state, whose order, uneven filling of the orbitals or slight distortion can give a site a gradient or an asymmetry that the structure's symmetry forbids.", "The remaining notes are on the crystal's structure and ground state.", "The ground state's moments on neptunium are the spins alone, without the orbital moments that spin–orbit coupling brings. The real moments on neptunium, and their order, may be quite different, or they may vanish.", "With spin–orbit coupling a gap in r²SCAN+U is usually too narrow, so it needn't be nearer the real one than the gap without.", "r²SCAN+U can choose the wrong magnetic order, or give one to a crystal that really has none."], "caution": "The crystal's structure or ground state is in some doubt; see the notes after the results.", "values": {"sites": {"Np": {"isomer_shift_mm_per_s": -46, "quadrupole_coupling_mm_per_s": null}}}, "structure": {"cell": {"a": 5.001, "b": 11.142, "c": 5.946, "beta": 96}, "sites": [["Tl", "2a", 0, 0, 0], ["Np", "2b", 0, 0.709, 0.5], ["V", "2b", 0, 0.4296, 0.5], ["O", "4c", 0.1435, 0.5317, 0.3372], ["O", "4c", 0.2516, 0.7097, 0.7336], ["O", "4c", 0.2452, 0.8494, 0.3468]], "relaxed_in": "r²SCAN+U (U = 1 eV on Np and 1 eV on V)", "starting_structure": "a calculated one from the Alexandria database"}, "ground_state": {"method": "r²SCAN+U", "program": "dft", "energy_above_hull_meV_per_atom": 20, "magnetic_order": "ferromagnetic", "kind_of_order_is_decided_in_this_method": false}, "notes_on_the_results": {"notes": ["At Np the calculation gives a quadrupole coupling eQVzz of +191.31 mm/s, from Vzz = +97.8 towards a neighbouring O and η = 0.49, with Vzz in 10²¹ V/m².", "No quadrupole coupling is given as a value, since the f shell may be partly filled, and this calculation can't be relied on for which of its orbitals are filled.", "No hyperfine field is given, since at Np it usually comes mostly from the 5f electrons' orbital moment, which needs spin–orbit coupling.", "The remaining notes are on the crystal's structure and ground state.", "The magnetic order is undecided, since the lowest states are too close to rank with confidence.", "The gap depends on the order: in r²SCAN+U and on the same k-points, another state, with opposed spins and no net moment, has a gap that is 0.09 eV wider.", "The electrons with a U may settle in several states, and this is the lowest that a search found in this cell."]}, "run_times": {"this_property": ["r²SCAN single point (9 atoms, 60 k-points, spin-polarised): 46 s on 4 vCPUs (Intel Xeon).", "r²SCAN single point (9 atoms, 240 k-points, spin-polarised): 33 s on 16 vCPUs (Intel Xeon).", "r²SCAN single point with electric field gradients (9 atoms, 240 k-points, spin-polarised, 800 eV cutoff): 74 s on 16 vCPUs (Intel Xeon).", "Together these used 32 vCPU-minutes."]}}